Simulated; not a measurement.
{"formula": "CaYRh2Zn", "space_group": "Imm2", "property": "surface energy and work function", "of": {"face": "(1 0 1)", "terminations": ["Zn, with Y at 0.72 Å beneath it as cut", "Ca, with 2 Rh at 1.08 Å beneath it as cut"]}, "method": {"name": "r²SCAN on a slab", "program": "dft", "known_error": "In our r²SCAN tests, work functions were 0.2 eV too low on average and up to 0.7 (37 faces of 16 crystals), and five elements' mean surface energies within 21% of measurement; compounds' are untested."}, "notes": ["The surface stress is rough: in our test on one face of a metal, it went from 0.8 to 1.9 N/m with the mesh and the thickness.", "The cut breaks 11.1 Ca–Y (3.38 to 3.64 Å), 11.1 Ca–Zn (3.18 to 3.39 Å), 7.4 Ca–Rh (3.00 Å), 7.4 Rh–Zn (2.55 Å), 7.4 Y–Rh (2.96 Å) and 3.7 Y–Zn (3.25 Å) bonds per nm², for the two new faces together.", "The slab's two sides differ, so its energy and stress are their means, and any pair of numbers is in the order of the terminations.", "The slab is bare and stoichiometric. A learned potential (PET-OMat) chose its cut and starting positions, from which r²SCAN relaxed it, with its middle held. A reconstruction may have been missed, and no other thickness was tried."], "structure": {"cell": {"a": 4.076, "b": 5.818, "c": 8.354}, "sites": [["Ca", "2a", 0, 0, 0], ["Y", "2a", 0, 0, 0.4048], ["Rh", "4d", 0, 0.2647, 0.7061], ["Zn", "2b", 0, 0.5, 0.2073]], "relaxed_in": "r²SCAN", "starting_structure": "a calculated one from the Open Quantum Materials Database", "slab": {"atoms": 20, "thickness_A": 14.7, "surface_cell": {"a": 5.48, "b": 5.48, "gamma": 115.9}}}, "values": {"mean_surface_energy_J_per_m2": 1.3, "work_function_eV": [3.53, 2.51], "mean_tensile_surface_stress_averaged_over_directions_N_per_m": 2.2, "outer_atoms_move_out_from_slab_middle_A": [{"Zn": -0.2}, {"Ca": 0.06}]}, "ground_state": {"method": "r²SCAN", "program": "dft", "energy_above_hull_meV_per_atom": 0, "magnetic_order": "none"}, "notes_on_the_results": {"notes": ["Another cut of this face gives 1.33 J/m², as the mean of its two sides."]}, "run_times": {"this_property": ["The learned potential PET-OMat, first guess at the structure, which DFT may not use (5 atoms): 11 s on 4 vCPUs (AMD EPYC).", "The learned potential PET-OMat, screening and relaxations of candidate slabs, 3 runs (at most 112 atoms): from 25 s (1 face) to 98 s (12 faces) on 16 vCPUs (AMD EPYC), summing to 2.5 min.", "r²SCAN relaxation in a fixed cell, 5 runs (cell with vacuum): from 27 s (15 atoms, 81 k-points, 4 steps) to 2.0 min (30 atoms, 36 k-points, 5 steps) on 16 vCPUs (Intel Xeon), summing to 5.1 min.", "r²SCAN single point, 7 runs: from 19 s (5 atoms, 14×14×14 k-mesh) to 2.2 min (30 atoms, 84 k-points, cell with vacuum) on 16 vCPUs (Intel Xeon), summing to 7.4 min.", "r²SCAN single point, 2 runs (5 atoms): 57 s (1,800 k-points) and 2.6 min (2,240 k-points) on 4 vCPUs (Intel Xeon).", "Together these used 4.3 vCPU-hours.", "These runs were for 5 cuts of its faces together."]}}